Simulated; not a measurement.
{"material": "amorphous SiO₂/largely crystalline HfO₂ with an oxide layer of 50% B and 50% Dy", "family": "dipole layers between amorphous silica and largely crystalline hafnia", "design": {"dopant": "B", "codopant": "Dy", "share": 50}, "added_cations_1e14_per_cm2": {"B": 3.63, "Dy": 3.63}, "method": "Learned potentials made this structure. NEP89 quenched the two films, and PET-MAD relaxed them, and then, with every mass set to 25 u, melted the middle of the stack at 5000 K, held it at 3200 K for 4.5 ps, cooled it to 1400 K in 9 ps and then to 100 K, and relaxed it. r²SCAN in our DFT code at 500 eV (PAW, Γ point, dipole correction) then relaxed it for up to 12 steps, towards 0.12 eV/Å. Atoms tagged 0 stayed where the potentials put them, and those tagged 2 moved as one body. The undoped stacks' and crystalline oxides' values were calculated beforehand in our DFT code, with the same PAW files. A threshold shift is the vacuum step of a blank, which is the same stack with a layer of HfO₂, less this stack's. The learned potential is poor for open 4f shells, so it melted Y in place of Dy, and only the DFT relaxation tells the two apart. There Dy is trivalent, with its 4f electrons held in the core, so their levels are left out of the gap.", "check_against_measurements": "This method missed its check: for six elements, differences between mean shifts were 0.32 V off, where 0.25 was allowed and predicting no change gives 0.44. That supports a large change's direction, and not its size. The other quantities are unchecked. No measured shift was compared for B. Measured with Dy alone, in other stacks: about −0.25 V from a 1 nm cap, of which an unknown share reached the interface (Van Elshocht et al., Journal of Vacuum Science and Technology B 27, 209, 2009).", "limits": "There is no silicon channel, gate metal or fixed charge, and the layer was put at the interface by hand. The potentials have no explicit long-range electrostatics. PET-MAD's energies favour large dipoles more than r²SCAN's do, so it probably exaggerates differences between layers. The slab's free faces can set its gap. The melt's height is fixed by an assumed volume for each oxide, which the added thickness mostly repeats.", "note": "This is one small glass. Its step scatters from glass to glass by 0.6 to 1.2 V, depending on the layer, so only the mean of many is a prediction. A state's shares are as our DFT code divides it among the atoms, and another division would give other shares.", "caution": "Some of these results are doubtful; see the notes after them.", "zero_of_the_shifts": "The blank only adds HfO₂ to HfO₂, which should shift nothing, yet its vacuum step lies 0.26 ± 0.05 V from that of the stack with no layer, for an unknown cause. So the zero of these shifts is unsure by about that much, and those from the blank were mostly more negative than the measured ones.", "threshold_shift_of_all_cells_V": {"mean": -0.361, "standard_error": 0.077, "cells": 128, "mean_from_the_stack_with_no_layer": -0.097}, "r2SCAN": {"vacuum_step_hafnia_less_silica_eV": 0.523, "slab_gap_eV": 4.236, "highest_filled_state_shares": {"Si": 0.0, "O": 0.95, "Hf": 0.05, "Dy": 0.0, "B": 0.0}, "lowest_empty_state_shares": {"Si": 0.05, "O": 0.53, "Hf": 0.27, "Dy": 0.13, "B": 0.02}, "threshold_shift_V": -0.92, "largest_force_left_eV_per_angstrom": 0.115, "dopants": {"B": {"effective_coordination_number": 2.95, "oxygen_bond_angstrom": 1.372, "share_of_its_oxygens_on_Si": 0.42, "share_of_its_oxygens_on_Hf": 0.5}, "Dy": {"effective_coordination_number": 5.86, "oxygen_bond_angstrom": 2.315, "share_of_its_oxygens_on_Si": 0.5, "share_of_its_oxygens_on_Hf": 0.61}}, "Si_O_Si_bridges": 40, "oxygens_on_one_Si": 16, "O_O_bonds": 0}, "structure_from_the_learned_potentials": {"cell_angstrom": [10.5, 10.5, 30.0], "elements": "Si O O Si Si Si Si O O Si Si O Si O O O O O O Si O O Si O O O O Si O Si O Si O O O O O O Si O O O Si O Si O Si Si O Si O Si Si O O Si O O O O O O O Si O Si O O O O O O O O O O Hf O O O O O O Hf Hf O Hf Hf Hf Hf O Hf O O Hf Hf Hf O O O O O O Hf Hf O O O O O O O Hf O O Hf O O O O O Hf O Hf O O O O O O O Hf O Hf O Hf Hf O O O Hf O Hf Hf O O O O Dy O O B Dy O O O O O B Dy B Dy O B", "tags": "11100111110010101000110110011010100010101011100001110010100110110111010111121121121111111211121121112122112111212211122121112212122112112111221111111111111111111111", "positions_angstrom": [[1.123, 2.537, 14.511], [3.988, 0.715, 12.111], [1.956, 10.143, 10.753], [3.596, 3.694, 6.658], [5.059, 10.08, 8.478], [8.822, 3.554, 12.006], [2.557, 6.449, 11.872], [9.517, 10.081, 12.536], [2.317, 2.458, 15.594], [3.376, 9.403, 14.797], [6.963, 6.134, 8.246], [6.933, 4.547, 8.536], [9.578, 9.55, 11.026], [4.485, 0.013, 5.268], [0.383, 6.637, 15.286], [4.47, 0.942, 7.782], [0.648, 4.076, 14.188], [0.477, 1.61, 7.925], [4.698, 9.013, 7.331], [1.615, 8.083, 7.117], [4.217, 2.888, 13.654], [10.307, 5.879, 9.381], [4.222, 6.594, 6.611], [8.967, 2.099, 12.568], [7.535, 3.585, 10.947], [10.227, 4.294, 7.268], [6.672, 10.283, 8.645], [4.915, 7.582, 12.973], [1.846, 1.748, 13.234], [5.058, 1.201, 6.265], [1.589, 6.52, 13.175], [3.952, 9.093, 5.867], [9.888, 10.471, 9.748], [4.401, 7.62, 5.331], [2.312, 8.982, 5.908], [0.42, 6.954, 7.045], [1.8, 9.375, 15.018], [8.428, 6.353, 7.543], [4.254, 3.074, 9.661], [5.656, 6.439, 7.354], [4.128, 6.254, 12.323], [4.059, 3.789, 8.206], [3.38, 0.442, 10.655], [3.178, 1.857, 9.922], [7.088, 3.186, 9.406], [4.502, 2.638, 5.814], [7.608, 0.792, 7.746], [0.862, 3.185, 7.742], [8.03, 2.126, 8.617], [7.076, 7.608, 10.996], [0.366, 8.47, 11.204], [0.656, 4.758, 10.207], [9.959, 5.845, 7.784], [2.048, 3.235, 6.642], [8.284, 8.625, 10.786], [10.395, 0.1, 8.179], [6.696, 7.057, 9.544], [1.39, 3.783, 9.169], [3.802, 5.15, 6.01], [5.667, 6.863, 14.202], [4.354, 9.893, 9.891], [8.996, 0.065, 7.317], [10.139, 4.061, 11.226], [3.454, 1.504, 13.418], [0.916, 9.347, 7.918], [1.332, 5.532, 14.588], [5.724, 2.361, 9.563], [5.837, 8.254, 11.833], [6.688, 1.162, 6.43], [1.945, 5.327, 10.958], [2.917, 7.122, 7.526], [5.863, 4.069, 15.049], [3.974, 10.424, 20.542], [4.228, 5.651, 17.023], [4.829, 8.498, 18.887], [6.806, 0.324, 24.732], [8.702, 0.83, 14.134], [0.812, 1.882, 18.034], [8.736, 6.1, 23.092], [1.524, 0.92, 20.604], [6.547, 6.156, 18.766], [10.0, 4.06, 22.35], [5.562, 2.015, 16.122], [8.209, 1.458, 19.055], [10.354, 3.638, 18.411], [0.074, 5.538, 19.81], [5.531, 6.973, 16.207], [5.28, 6.868, 20.141], [0.266, 2.393, 21.435], [5.334, 5.9, 23.601], [9.259, 7.615, 20.857], [5.618, 2.36, 21.774], [6.728, 0.133, 18.085], [3.647, 9.491, 23.56], [5.911, 10.119, 19.941], [10.402, 5.98, 21.812], [7.673, 7.678, 22.386], [3.957, 2.513, 20.585], [2.082, 7.215, 18.478], [7.226, 5.92, 16.509], [6.719, 4.901, 24.576], [4.371, 8.865, 15.967], [0.439, 7.601, 22.856], [5.566, 9.942, 23.541], [2.86, 8.91, 19.403], [6.575, 8.458, 20.799], [7.48, 2.766, 22.642], [3.875, 5.347, 19.988], [1.044, 4.782, 17.326], [3.574, 7.788, 21.136], [2.058, 2.563, 22.476], [0.973, 8.74, 20.157], [2.811, 0.635, 22.304], [6.132, 7.971, 23.712], [9.368, 2.813, 20.08], [10.45, 7.41, 19.015], [2.844, 5.14, 14.983], [6.452, 0.356, 21.924], [4.692, 4.187, 22.578], [10.189, 8.709, 17.515], [3.58, 6.632, 24.104], [2.994, 4.15, 21.486], [3.745, 8.578, 13.444], [2.602, 1.78, 19.03], [8.615, 9.357, 23.003], [9.959, 0.892, 22.447], [2.612, 7.866, 11.07], [8.971, 2.487, 24.681], [1.619, 3.524, 19.9], [1.907, 5.726, 22.069], [4.527, 1.378, 23.128], [2.708, 5.252, 18.283], [8.79, 2.704, 17.609], [8.249, 1.016, 23.562], [9.053, 10.465, 20.037], [10.217, 9.472, 21.626], [8.373, 4.143, 23.777], [9.57, 9.594, 15.118], [2.59, 10.421, 18.057], [6.47, 1.782, 19.982], [2.53, 7.759, 22.859], [1.525, 9.69, 22.608], [5.943, 10.342, 16.21], [3.946, 3.634, 15.87], [7.387, 6.261, 11.874], [6.973, 10.387, 14.616], [8.383, 4.672, 13.149], [8.846, 6.427, 18.048], [8.875, 7.621, 16.065], [8.837, 7.047, 13.623], [6.223, 6.173, 21.805], [8.273, 6.048, 12.943], [0.65, 0.014, 16.671], [3.452, 3.272, 17.83], [4.438, 4.032, 10.926], [3.894, 0.436, 14.623], [10.424, 1.583, 15.05], [7.595, 2.398, 14.858], [7.54, 6.096, 17.854], [0.198, 8.398, 13.678], [1.678, 8.837, 10.947], [5.566, 4.348, 12.696], [6.824, 8.467, 16.521], [6.435, 2.814, 15.36]]}, "structure_after_r2SCAN": {"cell_angstrom": [10.5, 10.5, 30.0], "elements": "Si O O Si Si Si Si O O Si Si O Si O O O O O O Si O O Si O O O O Si O Si O Si O O O O O O Si O O O Si O Si O Si Si O Si O Si Si O O Si O O O O O O O Si O Si O O O O O O O O O O Hf O O O O O O Hf Hf O Hf Hf Hf Hf O Hf O O Hf Hf Hf O O O O O O Hf Hf O O O O O O O Hf O O Hf O O O O O Hf O Hf O O O O O O O Hf O Hf O Hf Hf O O O Hf O Hf Hf O O O O Dy O O B Dy O O O O O B Dy B Dy O B", "tags": "11100111110010101000110110011010100010101011100001110010100110110111010111121121121111111211121121112122112111212211122121112212122112112111221111111111111111111111", "positions_angstrom": [[1.316, 2.689, 14.562], [4.125, 0.806, 12.126], [2.009, 10.274, 10.846], [3.596, 3.694, 6.658], [5.059, 10.08, 8.478], [8.934, 3.657, 12.022], [2.649, 6.554, 11.805], [9.571, 10.175, 12.561], [2.518, 2.63, 15.635], [3.548, 9.524, 14.817], [6.963, 6.134, 8.246], [6.933, 4.547, 8.536], [9.635, 9.631, 11.061], [4.485, 0.013, 5.268], [0.607, 6.798, 15.283], [4.47, 0.942, 7.782], [0.823, 4.219, 14.245], [0.477, 1.61, 7.925], [4.698, 9.013, 7.331], [1.615, 8.083, 7.117], [4.433, 2.992, 13.652], [10.317, 5.884, 9.374], [4.222, 6.594, 6.611], [9.06, 2.207, 12.6], [7.684, 3.657, 10.914], [10.227, 4.294, 7.268], [6.672, 10.283, 8.645], [5.01, 7.694, 12.945], [2.031, 1.918, 13.272], [5.058, 1.201, 6.265], [1.701, 6.598, 13.118], [3.952, 9.093, 5.867], [9.938, 10.521, 9.755], [4.401, 7.62, 5.331], [2.312, 8.982, 5.908], [0.42, 6.954, 7.045], [1.976, 9.5, 15.064], [8.428, 6.353, 7.543], [4.317, 3.153, 9.693], [5.656, 6.439, 7.354], [4.222, 6.384, 12.263], [4.059, 3.789, 8.206], [3.449, 0.536, 10.7], [3.237, 1.949, 9.971], [7.137, 3.209, 9.429], [4.502, 2.638, 5.814], [7.608, 0.792, 7.746], [0.862, 3.185, 7.742], [8.03, 2.126, 8.617], [7.157, 7.685, 10.976], [0.436, 8.57, 11.239], [0.733, 4.816, 10.201], [9.959, 5.845, 7.784], [2.048, 3.235, 6.642], [8.36, 8.699, 10.748], [10.395, 0.1, 8.179], [6.749, 7.074, 9.547], [1.39, 3.783, 9.169], [3.802, 5.15, 6.01], [5.785, 6.951, 14.151], [4.355, 9.951, 9.896], [8.996, 0.065, 7.317], [10.293, 4.158, 11.309], [3.633, 1.628, 13.436], [0.916, 9.347, 7.918], [1.538, 5.671, 14.583], [5.768, 2.396, 9.605], [5.922, 8.36, 11.793], [6.688, 1.162, 6.43], [2.054, 5.462, 10.836], [2.917, 7.122, 7.526], [6.052, 4.231, 15.062], [4.224, 10.6, 20.592], [4.408, 5.818, 17.035], [5.082, 8.674, 18.942], [7.063, 0.508, 24.797], [8.874, 0.978, 14.198], [1.079, 2.044, 18.091], [8.993, 6.284, 23.156], [1.778, 1.118, 20.668], [6.771, 6.294, 18.841], [10.257, 4.244, 22.415], [5.731, 2.177, 16.138], [8.454, 1.64, 19.109], [10.612, 3.805, 18.466], [0.322, 5.72, 19.858], [5.738, 7.074, 16.179], [5.53, 7.051, 20.216], [0.519, 2.581, 21.518], [5.59, 6.084, 23.666], [9.514, 7.794, 20.928], [5.87, 2.552, 21.845], [6.949, 0.309, 18.121], [3.903, 9.676, 23.624], [6.175, 10.304, 20.01], [10.656, 6.164, 21.883], [7.929, 7.862, 22.45], [4.206, 2.683, 20.661], [2.332, 7.379, 18.557], [7.444, 6.088, 16.568], [6.975, 5.086, 24.64], [4.564, 8.97, 15.96], [0.695, 7.785, 22.92], [5.823, 10.127, 23.606], [3.115, 9.08, 19.454], [6.811, 8.641, 20.874], [7.737, 2.951, 22.707], [4.133, 5.528, 20.064], [1.305, 4.946, 17.366], [3.828, 7.98, 21.196], [2.315, 2.747, 22.541], [1.216, 8.937, 20.204], [3.067, 0.819, 22.369], [6.388, 8.155, 23.776], [9.644, 2.962, 20.129], [10.693, 7.592, 19.08], [3.071, 5.286, 14.912], [6.708, 0.54, 21.989], [4.949, 4.371, 22.643], [10.447, 8.864, 17.547], [3.836, 6.816, 24.168], [3.252, 4.336, 21.559], [3.864, 8.696, 13.449], [2.864, 1.949, 19.101], [8.871, 9.542, 23.068], [10.215, 1.076, 22.512], [2.684, 7.99, 11.04], [9.227, 2.671, 24.746], [1.898, 3.728, 19.938], [2.163, 5.91, 22.134], [4.783, 1.562, 23.193], [2.931, 5.411, 18.388], [9.048, 2.885, 17.66], [8.505, 1.2, 23.627], [9.259, 10.622, 20.087], [10.476, 9.652, 21.706], [8.629, 4.327, 23.841], [9.756, 9.737, 15.157], [2.854, 10.595, 18.105], [6.729, 1.966, 20.045], [2.786, 7.943, 22.924], [1.781, 9.874, 22.672], [6.125, 10.468, 16.279], [4.141, 3.794, 15.934], [7.513, 6.39, 11.898], [7.141, 10.569, 14.686], [8.493, 4.785, 13.145], [9.048, 6.656, 18.122], [9.098, 7.775, 16.131], [9.002, 7.153, 13.641], [6.47, 6.354, 21.867], [8.415, 6.17, 12.962], [0.888, 0.172, 16.73], [3.706, 3.438, 17.884], [4.554, 4.148, 10.92], [4.054, 0.56, 14.64], [10.631, 1.715, 15.091], [7.816, 2.56, 14.96], [7.75, 6.279, 17.919], [0.36, 8.528, 13.717], [1.739, 8.957, 10.979], [5.655, 4.532, 12.74], [7.011, 8.599, 16.51], [6.628, 2.976, 15.4]]}, "notes_on_the_results": {"known_limit": "Where our DFT code holds a lanthanide's 4f shell in the core, it uses pslibrary's PAW files with an added f projector. That projector was set by agreement with VASP, so a repeat in VASP isn't wholly independent. "}, "run_times": ["melt and quench of 2 cells with the learned potential PET-MAD, 64 runs (164 atoms): 2,063 to 5,415 s each on 4 vCPUs (AMD EPYC, Intel Xeon).", "r²SCAN relaxation in our DFT code, 128 runs (164 atoms): 121 to 945 s each on 16 vCPUs (AMD EPYC, Intel Xeon).", "HSE06 single point in our DFT code, 4 runs (164 atoms): 488 to 1,310 s each on 16 vCPUs (AMD EPYC, Intel Xeon)."]}